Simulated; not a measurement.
{"formula": "Mg5Pd2Pt", "space_group": "Pbam", "property": "orbital make-up of the electronic states", "method": {"name": "r²SCAN, with Löwdin's projections of the states", "program": "our DFT code", "known_error": "In our tests on 61 crystals, our DFT code and VASP agreed within 0.05 eV on a centre and 1 point on a share nine times in ten, but another choice of orbitals often changes a share by 10 to 60% of itself, and typically moves a centre by 0.1 eV, or by 0.3 for an early metal's d and 0.7 for a metal's p."}, "notes": ["Our DFT code projects the states on free atoms' orbitals, made orthogonal by Löwdin's method, and our own script averages over energy, so counts and shares are approximate.", "A shell's centre is the mean energy of the middle 80% of its filled states, over all its element's atoms, and its marks are the means around their 10% and 90% points. Its count includes its share of the bonds, so a formally empty shell has one too.", "Energies are from the Fermi level, and states are counted down to −12 eV. A shell may have gaps between its marks, so its centre is a mean and needn't be a level. Weight in a distant band can pull a mark far out, and the centre too.", "Densities of states are of both spins, and are converged to about 5%, except beside narrow peaks and in dips. Those at the Fermi level are averaged over about 0.1 eV, so beside a steep edge they take in its tail.", "These states are calculated without spin–orbit coupling, which would split Pt 5d."], "caution": "Some of these results are doubtful; see the notes after them.", "structure": {"cell": {"a": 5.61, "b": 10.991, "c": 4.388}, "sites": [["Mg", "2a", 0, 0, 0], ["Mg", "4g", 0.1093, 0.2663, 0], ["Mg", "4h", 0.1755, 0.6067, 0.5], ["Pd", "4h", 0.1653, 0.8615, 0.5], ["Pt", "2c", 0, 0.5, 0]], "relaxed_in": "r²SCAN", "starting_structure": "a calculated one from the Alexandria database"}, "values": {"filled_shells": {"Pd 4d": {"electrons_per_atom": 9.7, "centre_eV": -3.09, "lower_mark_eV": -4.2, "upper_mark_eV": -2.1}, "Pt 5d": {"electrons_per_atom": 9.5, "centre_eV": -3.41, "lower_mark_eV": -4.4, "upper_mark_eV": -2.2}}, "states_at_the_fermi_level_per_eV_per_atom": 0.28, "mean_states_per_eV_per_atom_in_ranges_from_the_fermi_level": {"−1.5 to 0 eV": 0.32, "−0.3 to 0 eV": 0.31, "0 to 0.3 eV": 0.27, "0 to 1.5 eV": 0.29}, "shares_at_the_fermi_level_percent": {"Pd 4d": 10, "Pt 5d": 6, "the rest": 84}, "states_at_the_fermi_level_per_eV_per_atom_of_its_element": {"Pd 4d": 0.11, "Pt 5d": 0.12}}, "ground_state": {"method": "r²SCAN", "program": "our DFT code", "energy_above_hull_meV_per_atom": 48, "magnetic_order": "none"}, "notes_on_the_results": {"notes": ["Within 1.5 eV of the Fermi level the density of states, per eV and atom and averaged over about 0.1 eV, is highest (0.40) at −0.45 eV. Within 1.5 eV of the Fermi level it is lowest (0.22) at −1.05 eV.", "The rest of the states lies in shells that aren't named, such as most elements' outer s, or in no orbital, as between the atoms. At the Fermi level it is so large that the named shells are a poor description. Most metals' empty p shells aren't projected on, so their neighbours' counts and shares take in part of that weight."]}, "run_times": {"this_property": ["Our DFT code, r²SCAN single point with density of states (16 atoms, 224 k-points, 1,080-point k-mesh for the density of states): 67 s on 16 vCPUs (Intel Xeon)."]}}